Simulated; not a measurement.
{"formula": "Ti3TaNi12", "space_group": "P4/mmm", "property": "orbital make-up of the electronic states", "method": {"name": "r²SCAN, with Löwdin's projections of the states", "program": "our DFT code", "known_error": "In our tests on 61 crystals, our DFT code and VASP agreed within 0.05 eV on a centre and 1 point on a share nine times in ten, but another choice of orbitals often changes a share by 10 to 60% of itself, and typically moves a centre by 0.1 eV, or by 0.3 for an early metal's d and 0.7 for a metal's p."}, "notes": ["Our DFT code projects the states on free atoms' orbitals, made orthogonal by Löwdin's method, and our own script averages over energy, so counts and shares are approximate.", "A shell's centre is the mean energy of the middle 80% of its filled states, over all its element's atoms, and its marks are the means around their 10% and 90% points. Its count includes its share of the bonds, so a formally empty shell has one too.", "Energies are from the Fermi level, and states are counted down to −12 eV, or −17 for Ti 3d and Ta 5d. A shell may have gaps between its marks, so its centre is a mean and needn't be a level. Weight in a distant band can pull a mark far out, and the centre too.", "Densities of states are of both spins, and are converged to about 5%, except beside narrow peaks and in dips. Those at the Fermi level are averaged over about 0.1 eV, so beside a steep edge they take in its tail.", "The rest of the states lies in shells that aren't named, such as most elements' outer s, or in no orbital, as between the atoms. Most metals' empty p shells aren't projected on, so their neighbours' counts and shares take in part of that weight.", "These states are calculated without spin–orbit coupling, which would split Ta 5d."], "structure": {"cell": {"a": 3.593, "c": 14.356}, "sites": [["Ti", "1a", 0, 0, 0], ["Ti", "2g", 0, 0, 0.2458], ["Ta", "1b", 0, 0, 0.5], ["Ni", "1c", 0.5, 0.5, 0], ["Ni", "1d", 0.5, 0.5, 0.5], ["Ni", "2h", 0.5, 0.5, 0.2488], ["Ni", "4i", 0, 0.5, 0.1239], ["Ni", "4i", 0, 0.5, 0.3727]], "relaxed_in": "r²SCAN", "starting_structure": "a calculated one from the Alexandria database"}, "values": {"filled_shells": {"Ti 3d": {"electrons_per_atom": 2.9, "centre_eV": -3.47, "lower_mark_eV": -5.3, "upper_mark_eV": -1.4}, "Ta 5d": {"electrons_per_atom": 4.1, "centre_eV": -4.28, "lower_mark_eV": -6.1, "upper_mark_eV": -1.6}, "Ni 3d": {"electrons_per_atom": 8.8, "centre_eV": -2.93, "lower_mark_eV": -4.6, "upper_mark_eV": -1.5}}, "states_at_the_fermi_level_per_eV_per_atom": 0.69, "mean_states_per_eV_per_atom_in_ranges_from_the_fermi_level": {"−1.5 to 0 eV": 0.47, "−0.3 to 0 eV": 0.26, "0 to 0.3 eV": 1.91, "0 to 1.5 eV": 1.23}, "shares_at_the_fermi_level_percent": {"Ni 3d": 36, "Ti 3d": 27, "Ta 5d": 16, "the rest": 20}, "states_at_the_fermi_level_per_eV_per_atom_of_its_element": {"Ti 3d": 1.01, "Ta 5d": 1.78, "Ni 3d": 0.33}}, "ground_state": {"method": "r²SCAN", "program": "our DFT code", "energy_above_hull_meV_per_atom": 56, "magnetic_order": "none"}, "notes_on_the_results": {"notes": ["Within 1.5 eV of the Fermi level the density of states, per eV and atom and averaged over about 0.1 eV, is highest (2.56) at +0.30 eV. It stays above half of that from +0.08 to +0.68 eV. Within 1.5 eV of the Fermi level it is lowest (0.041) at −0.55 eV."]}, "run_times": {"this_property": ["Our DFT code, r²SCAN single point with density of states (16 atoms, 300 k-points, 1,620-point k-mesh for the density of states): 1.8 min on 16 vCPUs (Intel Xeon)."]}}